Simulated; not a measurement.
{"formula": "YAgMgTe3", "space_group": "P2_1/m", "property": "orbital make-up of the electronic states", "method": {"name": "r²SCAN+rVV10, with Löwdin's projections of the states", "program": "our DFT code", "known_error": "In our tests on 61 crystals, our DFT code and VASP agreed within 0.05 eV on a centre and 1 point on a share nine times in ten, but another choice of orbitals often changes a share by 10 to 60% of itself, and typically moves a centre by 0.1 eV, or by 0.3 for an early metal's d and 0.7 for a metal's p."}, "notes": ["Our DFT code projects the states on free atoms' orbitals, made orthogonal by Löwdin's method, and our own script averages over energy, so counts and shares are approximate.", "A shell's centre is the mean energy of the middle 80% of its filled states, over all its element's atoms, and its marks are the means around their 10% and 90% points. Its count includes its share of the bonds, so a formally empty shell has one too.", "Energies are from the valence-band top, and states are counted down to −12 eV, or −17 for Y 4d, Te 5s and Te 5p. A shell may have gaps between its marks, so its centre is a mean and needn't be a level. Weight in a distant band can pull a mark far out, and the centre too.", "The shares of the highest filled and the lowest empty state are means over any states that are degenerate with them. Those within 0.3 eV can differ, since a flatter band nearby can outweigh that state.", "The rest of the states lies in shells that aren't named, such as most elements' outer s, or in no orbital, as between the atoms. Most metals' empty p shells aren't projected on, so their neighbours' counts and shares take in part of that weight.", "The d shell of Y is wide enough to take in part of the neighbours' states, so its weight in the filled states can be too high.", "These states are calculated without spin–orbit coupling, which would split Te 5p.", "The remaining notes are on the crystal's structure and ground state.", "r²SCAN+rVV10 puts Cu's and Ag's filled d levels too high, so such a compound's gap is typically 0.6 to 1.1 eV too narrow, and can close.", "With spin–orbit coupling a gap in r²SCAN+rVV10 is usually too narrow, so it needn't be nearer the real one than the gap without."], "structure": {"cell": {"a": 8.394, "b": 4.189, "c": 9.517, "beta": 103.34}, "sites": [["Ag", "2e", 0.0858, 0.25, 0.0785], ["Y", "2e", 0.1922, 0.25, 0.7458], ["Mg", "2e", 0.667, 0.25, 0.6679], ["Te", "2e", 0.0859, 0.25, 0.3707], ["Te", "2e", 0.5834, 0.25, 0.3547], ["Te", "2e", 0.7197, 0.25, 0.9936]], "relaxed_in": "r²SCAN+rVV10", "starting_structure": "a calculated one from the Alexandria database"}, "values": {"filled_shells": {"Ag 4d": {"electrons_per_atom": 9.9, "centre_eV": -4.56, "lower_mark_eV": -5.4, "upper_mark_eV": -2.8}, "Y 4d": {"electrons_per_atom": 1.9, "centre_eV": null, "lower_mark_eV": null, "upper_mark_eV": -0.9}, "Te 5s": {"electrons_per_atom": 1.8, "centre_eV": -10.96, "lower_mark_eV": -11.6, "upper_mark_eV": -8.5}, "Te 5p": {"electrons_per_atom": 4.8, "centre_eV": -2.43, "lower_mark_eV": -4.7, "upper_mark_eV": -0.7}}, "shares_within_0.3_eV_of_the_valence_band_top_percent": {"Te 5p": 82, "Y 4d": 7, "Ag 4d": 6, "Te 5s": 1, "the rest": 4}, "shares_within_0.3_eV_of_the_conduction_band_bottom_percent": {"Y 4d": 54, "Te 5p": 15, "Te 5s": 2, "Ag 4d": 1, "the rest": 28}, "shares_of_the_highest_filled_state_percent": {"Te 5p": 84, "Ag 4d": 8, "Y 4d": 6, "the rest": 2}, "shares_of_the_lowest_empty_state_percent": {"Y 4d": 55, "Te 5p": 11, "Te 5s": 1, "Ag 4d": 1, "the rest": 32}}, "ground_state": {"method": "r²SCAN+rVV10", "program": "our DFT code", "energy_above_hull_meV_per_atom": 47, "magnetic_order": "none"}, "notes_on_the_results": {"notes": ["Part of Y 4d lies far down, among the s bands, which pull its lower mark down to −9.1 eV, and can pull its centre too, which comes out at −2.84 eV, so neither is given as a value."]}, "run_times": {"this_property": ["Our DFT code, r²SCAN+rVV10 single point with density of states (12 atoms, 112 k-points, 546-point k-mesh for the density of states): 42 s on 16 vCPUs (AMD EPYC)."]}}